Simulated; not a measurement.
{"material": "amorphous SiO₂/largely crystalline HfO₂ with an oxide layer of 50% Ge and 50% Pm", "family": "dipole layers between amorphous silica and largely crystalline hafnia", "design": {"dopant": "Pm", "codopant": "Ge", "share": 50}, "added_cations_1e14_per_cm2": {"Ge": 3.63, "Pm": 3.63}, "method": "Learned potentials made this structure. NEP89 quenched the two films, and PET-MAD relaxed them, and then, with every mass set to 25 u, melted the middle of the stack at 5000 K, held it at 3200 K for 4.5 ps, cooled it to 1400 K in 9 ps and then to 100 K, and relaxed it. r²SCAN in our DFT code at 500 eV (PAW, Γ point, dipole correction) then relaxed it for up to 12 steps, towards 0.12 eV/Å. Atoms tagged 0 stayed where the potentials put them, and those tagged 2 moved as one body. The undoped stacks' and crystalline oxides' values were calculated beforehand in our DFT code, with the same PAW files. A threshold shift is the vacuum step of a blank, which is the same stack with a layer of HfO₂, less this stack's. The learned potential is poor for open 4f shells, so it melted La in place of Pm, and only the DFT relaxation tells the two apart. There Pm is trivalent, with its 4f electrons held in the core, so their levels are left out of the gap.", "check_against_measurements": "This method missed its check: for six elements, differences between mean shifts were 0.32 V off, where 0.25 was allowed and predicting no change gives 0.44. That supports a large change's direction, and not its size. The other quantities are unchecked. No measured shift was compared for Ge. No measured shift was compared for Pm.", "limits": "There is no silicon channel, gate metal or fixed charge, and the layer was put at the interface by hand. The potentials have no explicit long-range electrostatics. PET-MAD's energies favour large dipoles more than r²SCAN's do, so it probably exaggerates differences between layers. The slab's free faces can set its gap. The melt's height is fixed by an assumed volume for each oxide, which the added thickness mostly repeats.", "note": "This is one small glass. Its step scatters from glass to glass by 0.6 to 1.2 V, depending on the layer, so only the mean of many is a prediction. A state's shares are as our DFT code divides it among the atoms, and another division would give other shares.", "caution": "Some of these results are doubtful; see the notes after them.", "zero_of_the_shifts": "The blank only adds HfO₂ to HfO₂, which should shift nothing, yet its vacuum step lies 0.26 ± 0.05 V from that of the stack with no layer, for an unknown cause. So the zero of these shifts is unsure by about that much, and those from the blank were mostly more negative than the measured ones. This layer's mean shift is negative from the blank and positive from the stack with no layer, so the calculation doesn't show which way it moves a threshold.", "threshold_shift_of_all_cells_V": {"mean": -0.233, "standard_error": 0.072, "cells": 126, "mean_from_the_stack_with_no_layer": 0.036}, "r2SCAN": {"vacuum_step_hafnia_less_silica_eV": -2.091, "slab_gap_eV": 3.982, "highest_filled_state_shares": {"O": 0.94, "Si": 0.01, "Hf": 0.01, "Pm": 0.04, "Ge": 0.0}, "lowest_empty_state_shares": {"O": 0.4, "Si": 0.0, "Hf": 0.59, "Pm": 0.0, "Ge": 0.01}, "threshold_shift_V": 0.473, "largest_force_left_eV_per_angstrom": 0.064, "dopants": {"Ge": {"effective_coordination_number": 4.19, "oxygen_bond_angstrom": 1.776, "share_of_its_oxygens_on_Si": 0.4, "share_of_its_oxygens_on_Hf": 0.4}, "Pm": {"effective_coordination_number": 5.14, "oxygen_bond_angstrom": 2.361, "share_of_its_oxygens_on_Si": 0.53, "share_of_its_oxygens_on_Hf": 0.37}}, "Si_O_Si_bridges": 41, "oxygens_on_one_Si": 14, "O_O_bonds": 0}, "structure_from_the_learned_potentials": {"cell_angstrom": [10.5, 10.5, 30.0], "elements": "O O O O O O Si Si O Si Si O Si Si O O O Si O O O O O Si O Si O O O O O O Si O O Si Si Si O Si O O O O Si O O O Si O O Si Si Si O Si O O O Si O Si O O O Si O O O Si O O O Hf O Hf O O Hf O O O O O Hf Hf O O O O O O Hf O Hf O O O O Hf O O O O O O Hf Hf Hf Hf O O Hf O O O Hf Hf O O O Hf O O O Hf Hf Hf O Hf O O O Hf Hf O O Hf O O O O O Hf O O O Pm Ge O Pm O O O O O O O Pm Ge Ge O O O Pm Ge", "tags": "0100101101011100000011111000011001011101100101010000111000100011111111112112211222121222121121121111222111121211222221222121222221211211121121111111111111111111111111", "positions_angstrom": [[6.141, 8.973, 7.748], [0.064, 3.884, 12.591], [9.391, 1.949, 9.508], [10.166, 5.298, 6.702], [0.826, 7.592, 10.182], [6.963, 2.756, 8.86], [8.351, 3.214, 9.64], [1.516, 1.048, 14.374], [1.742, 6.793, 5.93], [4.014, 8.847, 11.02], [8.683, 5.002, 7.308], [9.209, 0.441, 11.56], [8.942, 3.999, 12.598], [3.297, 7.12, 16.413], [5.403, 3.307, 6.902], [3.148, 7.397, 8.106], [1.824, 9.548, 8.431], [3.17, 6.574, 6.702], [3.683, 3.306, 8.88], [4.172, 9.455, 9.497], [4.568, 10.064, 11.981], [9.72, 3.769, 16.795], [6.796, 6.076, 10.926], [3.55, 3.465, 10.526], [4.622, 7.335, 10.802], [0.199, 6.823, 6.452], [8.494, 9.266, 7.024], [4.538, 7.1, 5.973], [6.724, 8.22, 5.452], [3.932, 2.077, 11.279], [4.893, 1.592, 13.795], [7.877, 6.436, 7.086], [0.592, 8.653, 9.018], [2.07, 4.004, 10.956], [10.077, 9.801, 9.501], [9.062, 0.431, 9.951], [1.16, 7.763, 11.736], [6.212, 7.44, 16.309], [7.638, 0.006, 9.262], [7.175, 6.172, 12.514], [6.638, 8.857, 15.539], [3.407, 5.007, 6.953], [8.854, 4.558, 8.881], [1.23, 6.271, 12.335], [5.357, 8.448, 6.391], [8.257, 3.278, 13.87], [4.016, 9.436, 6.733], [1.904, 7.224, 15.449], [8.147, 7.855, 6.242], [7.968, 3.675, 6.622], [6.979, 1.038, 6.915], [7.304, 10.127, 7.735], [4.051, 1.041, 12.542], [5.296, 5.899, 10.352], [7.275, 7.723, 13.004], [4.506, 4.257, 7.869], [0.11, 7.644, 7.854], [5.345, 5.358, 8.782], [4.634, 8.081, 19.986], [3.329, 9.028, 8.181], [9.567, 7.525, 5.474], [6.842, 2.643, 7.25], [8.225, 3.456, 11.226], [0.152, 0.32, 13.889], [2.563, 8.582, 11.738], [9.707, 10.064, 12.814], [4.534, 4.652, 11.061], [2.216, 0.437, 15.795], [8.683, 5.601, 12.669], [1.504, 4.64, 12.351], [10.479, 8.706, 12.374], [2.518, 0.889, 13.147], [10.315, 3.46, 24.546], [3.325, 9.172, 19.064], [10.24, 7.56, 20.663], [10.313, 10.15, 23.02], [5.064, 9.032, 22.733], [6.906, 5.026, 20.753], [5.176, 6.278, 20.471], [5.063, 6.31, 22.534], [5.064, 3.78, 22.724], [6.811, 3.461, 24.543], [1.519, 4.853, 18.97], [8.563, 9.036, 22.727], [5.058, 1.284, 20.302], [6.813, 4.899, 23.014], [10.316, 6.266, 24.485], [10.311, 1.017, 24.497], [3.425, 8.55, 17.166], [1.562, 9.03, 22.729], [6.616, 1.667, 15.89], [3.314, 5.481, 20.901], [1.562, 7.558, 24.117], [3.311, 10.452, 20.848], [3.483, 3.868, 18.331], [8.564, 3.785, 22.731], [0.872, 2.364, 15.02], [7.517, 6.511, 15.938], [8.646, 5.228, 18.645], [6.777, 8.962, 19.348], [5.071, 1.059, 22.536], [8.563, 6.313, 22.531], [3.31, 8.706, 24.548], [6.693, 10.392, 20.904], [6.898, 7.55, 20.762], [10.2, 5.025, 20.79], [6.776, 3.743, 18.979], [1.563, 2.311, 24.122], [8.574, 6.448, 20.379], [5.063, 7.56, 24.12], [5.201, 2.504, 18.554], [6.085, 7.786, 17.847], [10.315, 4.897, 23.014], [3.314, 6.264, 24.489], [1.568, 6.308, 22.531], [10.312, 8.708, 24.544], [3.313, 10.145, 23.019], [10.162, 9.011, 19.219], [6.812, 6.267, 24.488], [6.814, 8.709, 24.546], [8.564, 1.065, 22.536], [1.664, 1.298, 20.475], [1.565, 3.778, 22.727], [8.425, 10.268, 19.075], [3.314, 3.458, 24.544], [3.314, 4.896, 23.014], [8.562, 7.563, 24.116], [5.065, 2.313, 24.118], [3.316, 1.016, 24.489], [8.53, 1.259, 20.386], [1.559, 1.058, 22.539], [8.535, 7.86, 18.875], [1.839, 0.199, 18.678], [6.814, 10.151, 23.021], [10.273, 3.755, 18.882], [10.409, 10.388, 20.813], [1.465, 2.67, 17.887], [8.564, 2.312, 24.123], [10.472, 2.366, 20.344], [7.057, 4.156, 16.889], [6.818, 1.018, 24.496], [10.084, 0.66, 17.143], [8.497, 2.611, 18.86], [1.439, 6.25, 20.436], [0.401, 8.585, 17.422], [3.058, 5.707, 17.16], [2.455, 4.372, 13.613], [4.813, 0.782, 16.366], [0.234, 7.641, 16.026], [1.845, 7.991, 19.572], [5.68, 3.708, 14.726], [6.126, 5.358, 13.393], [5.12, 10.386, 18.752], [3.738, 3.17, 16.474], [10.113, 6.032, 16.298], [8.305, 10.084, 13.684], [3.227, 2.512, 20.108], [6.743, 2.375, 20.586], [8.831, 1.751, 15.54], [7.928, 8.526, 14.386], [1.226, 1.048, 17.191], [9.6, 8.296, 14.895], [5.084, 5.041, 18.87], [4.779, 6.928, 15.68], [1.507, 4.45, 15.667], [8.523, 5.196, 16.785]]}, "structure_after_r2SCAN": {"cell_angstrom": [10.5, 10.5, 30.0], "elements": "O O O O O O Si Si O Si Si O Si Si O O O Si O O O O O Si O Si O O O O O O Si O O Si Si Si O Si O O O O Si O O O Si O O Si Si Si O Si O O O Si O Si O O O Si O O O Si O O O Hf O Hf O O Hf O O O O O Hf Hf O O O O O O Hf O Hf O O O O Hf O O O O O O Hf Hf Hf Hf O O Hf O O O Hf Hf O O O Hf O O O Hf Hf Hf O Hf O O O Hf Hf O O Hf O O O O O Hf O O O Pm Ge O Pm O O O O O O O Pm Ge Ge O O O Pm Ge", "tags": "0100101101011100000011111000011001011101100101010000111000100011111111112112211222121222121121121111222111121211222221222121222221211211121121111111111111111111111111", "positions_angstrom": [[6.141, 8.973, 7.748], [0.065, 3.743, 12.572], [9.391, 1.949, 9.508], [10.166, 5.298, 6.702], [0.932, 7.547, 10.108], [6.963, 2.756, 8.86], [8.347, 3.209, 9.636], [1.636, 0.786, 14.241], [1.742, 6.793, 5.93], [4.057, 8.793, 11.001], [8.683, 5.002, 7.308], [9.166, 0.34, 11.574], [8.953, 3.869, 12.604], [3.418, 6.644, 16.2], [5.403, 3.307, 6.902], [3.148, 7.397, 8.106], [1.824, 9.548, 8.431], [3.17, 6.574, 6.702], [3.683, 3.306, 8.88], [4.172, 9.455, 9.497], [4.666, 9.982, 11.948], [9.783, 3.314, 16.615], [6.815, 5.952, 10.92], [3.583, 3.404, 10.523], [4.699, 7.315, 10.77], [0.199, 6.823, 6.452], [8.494, 9.266, 7.024], [4.538, 7.1, 5.973], [6.724, 8.22, 5.452], [4.087, 2.03, 11.242], [4.968, 1.45, 13.771], [7.877, 6.436, 7.086], [0.592, 8.653, 9.018], [2.076, 3.809, 10.971], [10.077, 9.801, 9.501], [9.057, 0.425, 9.954], [1.231, 7.631, 11.669], [6.329, 6.954, 16.202], [7.638, 0.006, 9.262], [7.16, 5.963, 12.515], [6.811, 8.447, 15.621], [3.407, 5.007, 6.953], [8.854, 4.558, 8.881], [1.278, 6.129, 12.228], [5.357, 8.448, 6.391], [8.314, 3.083, 13.872], [4.016, 9.436, 6.733], [2.0, 6.753, 15.283], [8.147, 7.855, 6.242], [7.968, 3.675, 6.622], [6.979, 1.038, 6.915], [7.304, 10.127, 7.735], [4.158, 0.96, 12.476], [5.31, 5.857, 10.349], [7.209, 7.514, 13.031], [4.506, 4.257, 7.869], [0.11, 7.644, 7.854], [5.345, 5.358, 8.782], [4.678, 7.588, 19.825], [3.329, 9.028, 8.181], [9.567, 7.525, 5.474], [6.842, 2.643, 7.25], [8.201, 3.383, 11.232], [0.255, 0.075, 13.764], [2.62, 8.482, 11.75], [9.74, 9.865, 12.727], [4.479, 4.655, 11.045], [2.357, 0.084, 15.607], [8.695, 5.464, 12.71], [1.507, 4.498, 12.335], [10.474, 8.518, 12.249], [2.601, 0.781, 12.987], [10.397, 2.909, 24.348], [3.399, 8.671, 18.845], [10.322, 7.034, 20.496], [10.395, 9.6, 22.822], [5.146, 8.482, 22.535], [6.992, 4.508, 20.567], [5.253, 5.791, 20.27], [5.145, 5.76, 22.336], [5.146, 3.23, 22.526], [6.893, 2.91, 24.345], [1.581, 4.416, 18.735], [8.645, 8.485, 22.53], [5.145, 0.746, 20.112], [6.895, 4.348, 22.816], [10.398, 5.716, 24.288], [10.393, 0.466, 24.299], [3.519, 8.056, 16.976], [1.644, 8.48, 22.531], [6.824, 1.29, 15.767], [3.39, 4.964, 20.704], [1.644, 7.008, 23.919], [3.396, 9.931, 20.654], [3.556, 3.394, 18.159], [8.646, 3.235, 22.534], [0.974, 2.051, 14.942], [7.65, 6.062, 15.784], [8.759, 4.746, 18.483], [6.864, 8.447, 19.144], [5.153, 0.509, 22.338], [8.645, 5.762, 22.333], [3.392, 8.156, 24.35], [6.76, 9.849, 20.708], [6.976, 7.041, 20.571], [10.298, 4.494, 20.606], [6.853, 3.236, 18.809], [1.645, 1.761, 23.924], [8.654, 5.938, 20.198], [5.145, 7.009, 23.922], [5.279, 1.97, 18.364], [6.147, 7.115, 17.772], [10.398, 4.346, 22.816], [3.396, 5.713, 24.292], [1.65, 5.757, 22.334], [10.394, 8.157, 24.346], [3.395, 9.594, 22.821], [10.257, 8.489, 19.056], [6.895, 5.716, 24.29], [6.896, 8.158, 24.348], [8.646, 0.514, 22.338], [1.77, 0.789, 20.287], [1.647, 3.228, 22.53], [8.518, 9.767, 18.888], [3.397, 2.907, 24.347], [3.396, 4.346, 22.817], [8.644, 7.012, 23.918], [5.147, 1.762, 23.92], [3.398, 0.465, 24.291], [8.626, 0.748, 20.188], [1.641, 0.508, 22.341], [8.63, 7.356, 18.695], [1.944, -0.264, 18.47], [6.896, 9.6, 22.823], [10.361, 3.257, 18.706], [10.501, 9.861, 20.628], [1.583, 2.225, 17.714], [8.646, 1.762, 23.925], [10.572, 1.836, 20.143], [7.11, 3.769, 16.777], [6.9, 0.467, 24.299], [10.167, 0.28, 16.915], [8.584, 2.136, 18.712], [1.526, 5.752, 20.24], [0.501, 8.182, 17.24], [3.188, 5.232, 16.958], [2.419, 4.229, 13.617], [4.942, 0.574, 16.306], [0.347, 7.206, 15.861], [1.91, 7.502, 19.384], [5.942, 3.35, 14.674], [6.156, 5.04, 13.32], [5.209, 9.877, 18.517], [3.898, 2.725, 16.326], [10.243, 5.599, 16.197], [8.417, 9.814, 13.721], [3.329, 2.003, 19.961], [6.817, 1.838, 20.404], [8.98, 1.381, 15.327], [8.038, 8.219, 14.368], [1.319, 0.611, 16.999], [9.722, 7.867, 14.728], [5.156, 4.504, 18.724], [4.914, 6.494, 15.499], [1.547, 4.085, 15.62], [8.622, 4.757, 16.633]]}, "notes_on_the_results": {"known_limit": "Where our DFT code holds a lanthanide's 4f shell in the core, it uses pslibrary's PAW files with an added f projector. That projector was set by agreement with VASP, so a repeat in VASP isn't wholly independent. "}, "run_times": ["melt and quench of 2 cells with the learned potential PET-MAD, 64 runs (166 atoms): 2,229 to 7,440 s each on 4 vCPUs (AMD EPYC, Intel Xeon).", "r²SCAN relaxation in our DFT code, 127 runs (166 atoms): 146 to 2,264 s each on 16 vCPUs (AMD EPYC, Intel Xeon).", "HSE06 single point in our DFT code, 4 runs (166 atoms): 524 to 1,050 s each on 16 vCPUs (AMD EPYC, Intel Xeon)."]}